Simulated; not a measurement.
{"material": "amorphous Ti₈₄Te₁₆ oxide", "family": "optical oxide films and glasses", "design": {"base": "Ti", "second": "Te", "second_percent": 16, "third": null, "third_percent": 0, "fourth": null, "fourth_percent": 0}, "nominal_atomic_percent": {"O": 66.67, "Te": 5.33, "Ti": 28.0}, "method": "One cell of this glass, which learned potentials quenched from the melt and DFT then relaxed. One cell's values scatter about the glass's. Springs kept the hot anions from pairing. So fast a quench leaves more disorder than a real glass has, and the composition may really crystallise or unmix. VASP then calculated the cells in r²SCAN+rVV10 at one k-point, without spin. A learned potential proposes how the ions follow a strain or a field, and directions in which it slides are pinned. That can leave one cell's modulus a fifth too high. The moduli are Voigt's averages, an upper bound. Neighbours are counted within 1.32 times the cation's usual distance to its three nearest anions, and their means are over the cations. The mean bond length averages each kind of bond's median. The formation energy is from the elements' crystals and molecules, with no correction. The electrons' responses are plain r²SCAN's. The spectrum is of independent electrons on a finer mesh, with the empty bands raised by HSE06's shift. Tauc's line is fitted where α is 30,000 to 200,000 per cm, and no gap is given where it ends well below the cells' lowest transitions. The index is at 633 nm, from ε∞ in a finite field, with that spectrum's dispersion.", "check_against_measurements": {"summary": "Against measurements on dense films and bulk glasses of oxides and oxynitrides, this method's mean error, and its root-mean-square error in a change, were: density 1% low and 5% (45 cases); Young's modulus 18% low and 21% (29 cases); index 1% high and 3% (34 cases); dielectric constant κ 3% low and 37% (76 cases); Tauc gap 13% low and 23% (31 cases, and 1 with no value). Over amorphous materials of all sorts, they were 1% high and 2% for 50 bond lengths, and 1% high and 13% for 53 coordination numbers. No formation energy or thermal conductivity was compared.", "properties": {"density": {"bar": "met", "least_change_taken_as_resolved": "12%"}, "Young's modulus": {"bar": "missed, with an error in a change of 21% (23% among films), against a bar of 11% and 64% for predicting no change", "least_change_taken_as_resolved": "26%"}, "refractive index": {"bar": "missed, with an error in a change of 4.1% among films, against a bar of 3.5% and 19% for predicting no change", "least_change_taken_as_resolved": "7%"}, "dielectric constant κ": {"bar": "missed, with an error in a change of 37% (45% among films), against a bar of 15% and 90% for predicting no change", "least_change_taken_as_resolved": "57%"}, "Tauc gap": {"bar": "missed, with an error in a change of 23%, against a bar of 9% and 39% for predicting no change", "least_change_taken_as_resolved": "26%"}, "mean bond length": {"bar": "missed, with an error in a change of 2.7% among films, against a bar of 2% and 22% for predicting no change", "least_change_taken_as_resolved": "4%"}, "mean coordination number": {"bar": "missed, with an error in a change of 13% (15% among films), against a bar of 10% and 69% for predicting no change", "least_change_taken_as_resolved": "17%"}}}, "atoms_in_the_cell": {"O": 68, "Te": 6, "Ti": 28}, "density_g_per_cm3": 4.088, "youngs_modulus_gpa": 104.053, "mean_coordination": 5.265, "mean_bond_length_angstrom": 1.937, "formation_energy_ev_per_atom": -2.901, "static_dielectric_constant": 24.078, "refractive_index": 2.323, "tauc_gap_ev": 3.791, "bulk_modulus_gpa": 69.786, "shear_modulus_gpa": 41.571, "electronic_dielectric_constant": 5.066, "hse06_gap_between_levels_at_gamma_ev": 3.612, "failures": [], "structure_from_the_learned_potential": {"cubic_cell_side_angstrom": 10.9, "positions_angstrom": {"O": [[0.276, 4.256, 6.16], [2.67, 9.821, 0.723], [3.941, 6.465, 3.356], [3.795, 7.627, 0.785], [7.113, 4.279, 9.507], [0.125, 10.538, 6.103], [10.131, 2.024, 7.253], [0.328, 0.601, 0.488], [8.885, 10.642, 10.255], [7.435, 1.658, 9.464], [6.706, 3.332, 6.461], [3.785, 1.566, 1.621], [8.859, 4.812, 7.43], [0.002, 8.195, 7.4], [9.988, 3.326, 2.731], [8.763, 1.823, 1.066], [5.37, 0.679, 7.517], [2.437, 1.09, 10.005], [10.585, 0.955, 4.134], [4.56, 2.267, 4.941], [1.052, 9.042, 9.726], [4.85, 5.043, 5.572], [9.544, 2.945, 9.508], [2.708, 4.324, 1.83], [0.481, 4.803, 0.222], [6.98, 8.692, 6.45], [4.231, 7.628, 5.834], [3.19, 4.136, 9.937], [7.899, 8.982, 1.291], [1.397, 0.198, 2.677], [6.557, 9.811, 8.621], [6.578, 6.636, 2.05], [7.976, 8.676, 3.896], [6.327, 3.183, 0.641], [10.878, 8.64, 1.003], [9.063, 6.897, 5.734], [5.077, 3.764, 2.98], [8.376, 0.421, 7.399], [1.281, 6.783, 5.3], [1.201, 3.376, 8.68], [7.991, 0.02, 5.147], [5.367, 8.936, 3.385], [5.095, 4.798, 8.329], [4.992, 5.222, 0.669], [10.759, 10.856, 8.759], [10.767, 8.936, 3.822], [6.822, 0.458, 2.601], [6.63, 7.443, 10.277], [0.779, 5.127, 3.56], [9.927, 6.891, 2.794], [2.142, 6.751, 10.037], [8.229, 4.67, 1.103], [0.02, 5.611, 8.549], [9.462, 10.603, 2.112], [2.649, 5.599, 7.291], [1.685, 6.823, 1.841], [6.164, 10.828, 0.147], [8.513, 7.478, 8.517], [8.833, 2.572, 5.055], [2.712, 10.895, 5.237], [7.32, 4.373, 3.727], [6.604, 6.355, 7.071], [4.784, 2.235, 9.571], [5.519, 10.676, 5.292], [1.149, 2.45, 1.827], [3.043, 1.881, 7.269], [2.226, 8.696, 3.798], [4.792, 7.579, 8.376]], "Te": [[7.321, 7.296, 5.184], [1.9, 5.017, 5.571], [6.11, 8.204, 1.03], [1.012, 9.723, 7.724], [3.39, 2.835, 2.924], [9.246, 4.198, 4.266]], "Ti": [[9.738, 6.749, 7.56], [9.529, 0.94, 5.739], [6.777, 10.555, 6.767], [10.57, 9.991, 10.658], [1.897, 8.128, 0.353], [3.546, 6.104, 1.658], [5.938, 0.715, 9.441], [1.173, 10.349, 4.283], [0.786, 7.196, 3.499], [5.751, 3.731, 4.934], [6.687, 10.221, 3.905], [9.439, 8.598, 2.526], [2.252, 0.602, 0.897], [1.505, 5.144, 9.63], [6.535, 4.738, 1.836], [7.001, 4.61, 7.696], [0.731, 4.242, 1.898], [10.421, 3.74, 7.943], [9.23, 1.155, 8.845], [7.85, 0.168, 1.034], [5.152, 4.04, 10.073], [6.608, 7.967, 8.516], [8.091, 3.282, 10.861], [2.853, 2.462, 8.988], [4.439, 6.273, 7.197], [3.931, 8.109, 4.17], [4.04, 0.936, 6.064], [10.482, 1.307, 2.274]]}}, "structure_relaxed_by_dft": {"cubic_cell_side_angstrom": 10.906, "positions_angstrom": {"O": [[0.272, 4.224, 6.143], [2.646, 9.834, 0.767], [3.903, 6.455, 3.368], [3.821, 7.644, 0.79], [7.111, 4.298, 9.528], [0.123, 10.522, 6.117], [10.116, 2.022, 7.256], [0.31, 0.586, 0.502], [8.894, 10.646, 10.256], [7.446, 1.675, 9.453], [6.725, 3.351, 6.458], [3.753, 1.613, 1.624], [8.867, 4.823, 7.434], [0.005, 8.207, 7.43], [9.988, 3.313, 2.756], [8.776, 1.824, 1.055], [5.424, 0.73, 7.506], [2.418, 1.086, 10.016], [10.584, 0.948, 4.159], [4.59, 2.264, 4.925], [1.066, 9.039, 9.715], [4.843, 5.037, 5.578], [9.55, 2.95, 9.51], [2.695, 4.337, 1.827], [0.511, 4.806, 0.207], [7.012, 8.684, 6.445], [4.23, 7.608, 5.843], [3.197, 4.136, 9.921], [7.899, 8.994, 1.298], [1.388, 0.228, 2.694], [6.534, 9.812, 8.611], [6.549, 6.641, 2.03], [7.991, 8.674, 3.909], [6.339, 3.19, 0.653], [10.851, 8.64, 0.972], [9.073, 6.9, 5.739], [5.063, 3.787, 2.978], [8.411, 0.361, 7.408], [1.24, 6.759, 5.319], [1.2, 3.373, 8.673], [7.973, 0.038, 5.152], [5.383, 8.919, 3.413], [5.102, 4.786, 8.317], [4.988, 5.21, 0.661], [10.768, 10.854, 8.754], [10.781, 8.949, 3.795], [6.812, 0.453, 2.61], [6.649, 7.456, 10.288], [0.789, 5.138, 3.534], [9.934, 6.891, 2.797], [2.164, 6.74, 10.079], [8.246, 4.668, 1.115], [0.035, 5.605, 8.527], [9.46, 10.621, 2.134], [2.635, 5.591, 7.303], [1.696, 6.89, 1.854], [6.205, 10.842, 0.132], [8.521, 7.474, 8.515], [8.816, 2.561, 5.057], [2.706, 0.05, 5.238], [7.331, 4.362, 3.723], [6.605, 6.361, 7.067], [4.79, 2.232, 9.582], [5.509, 10.649, 5.312], [1.128, 2.456, 1.776], [3.083, 1.887, 7.283], [2.228, 8.715, 3.865], [4.811, 7.56, 8.384]], "Te": [[7.34, 7.297, 5.184], [1.889, 5.008, 5.589], [6.117, 8.215, 1.019], [1.014, 9.729, 7.726], [3.379, 2.877, 2.932], [9.242, 4.176, 4.279]], "Ti": [[9.747, 6.754, 7.554], [9.529, 0.935, 5.753], [6.785, 10.557, 6.768], [10.581, 9.998, 10.639], [1.899, 8.153, 0.35], [3.548, 6.116, 1.648], [5.942, 0.725, 9.437], [1.177, 10.368, 4.304], [0.783, 7.198, 3.51], [5.765, 3.736, 4.937], [6.698, 10.213, 3.912], [9.456, 8.602, 2.513], [2.233, 0.626, 0.91], [1.525, 5.148, 9.616], [6.538, 4.733, 1.833], [7.002, 4.618, 7.712], [0.707, 4.238, 1.889], [10.415, 3.749, 7.945], [9.228, 1.148, 8.848], [7.858, 0.174, 1.052], [5.153, 4.036, 10.072], [6.617, 7.968, 8.514], [8.109, 3.29, 10.866], [2.845, 2.456, 8.99], [4.44, 6.262, 7.195], [3.934, 8.1, 4.176], [4.074, 0.944, 6.059], [10.493, 1.303, 2.293]]}}, "run_times": ["melt and quench on the learned potential PET-MAD-S 1.6 (with VASP's single points, to correct its pressure), 6 runs (99 to 102 atoms): 6,008 to 6,416 s each on 4 vCPUs (AMD EPYC).", "r²SCAN+rVV10 relaxation in VASP, 6 runs (99 to 102 atoms): 1,120 to 1,719 s each on 16 vCPUs (AMD EPYC, Intel Xeon).", "r²SCAN response to a field in VASP, 4 runs (99 to 102 atoms): 1,693 to 2,432 s each on 16 vCPUs (AMD EPYC).", "r²SCAN+rVV10 force constants in VASP, 4 runs (99 to 102 atoms): 507 to 898 s each on 16 vCPUs (AMD EPYC).", "r²SCAN+rVV10 elastic constants in VASP, 6 runs (99 to 102 atoms): 901 to 1,872 s each on 16 vCPUs (AMD EPYC).", "HSE06 levels in VASP, 4 runs (99 to 102 atoms): 184 to 303 s each on 16 vCPUs (AMD EPYC, Intel Xeon).", "r²SCAN optical spectrum in VASP, 4 runs (99 to 102 atoms): 750 to 967 s each on 16 vCPUs (AMD EPYC)."]}